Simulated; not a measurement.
{"formula": "Ta5NbSn2", "space_group": "P-4m2", "property": "Bader charges", "method": {"name": "r²SCAN, with Bader's analysis of the density", "program": "our DFT code", "known_error": "In our tests on over 100 crystals, our DFT code's and VASP's mean charges of an element differed by 0.01 e in the median, and by about 0.3 e at most, in perchlorates, where our DFT code's match a calculation with all the electrons."}, "notes": ["A Bader charge is not an oxidation state: in a salt it's usually smaller, and in an alloy it also counts how the atoms share the space.", "Our own script averages the atoms' charges, and gives any maximum of the density on a bond between two like atoms of a non-metal or metalloid to those atoms.", "Electrons between the atoms, as in an electride, count as an atom's unless the density has a maximum there.", "The values leave out spin–orbit coupling."], "values": {"mean_charges_e": {"Ta": 0.28, "Nb": 0.4, "Sn": -0.9}, "mean_basin_volumes_Å3": {"Ta": 17.8, "Nb": 16.7, "Sn": 21.4}}, "structure": {"cell": {"a": 5.314, "c": 5.258}, "sites": [["Ta", "1a", 0, 0, 0], ["Ta", "4k", 0.2525, 0.5, 0.2485], ["Nb", "1d", 0, 0, 0.5], ["Sn", "2g", 0, 0.5, 0.7483]], "relaxed_in": "r²SCAN", "starting_structure": "a calculated one from the Open Quantum Materials Database"}, "ground_state": {"method": "r²SCAN", "program": "our DFT code", "energy_above_hull_meV_per_atom": 4, "magnetic_order": "none"}, "run_times": {"this_property": ["Our DFT code, r²SCAN single point with Bader charges (8 atoms, 588 k-points): 58 s on 4 vCPUs (AMD EPYC)."]}}